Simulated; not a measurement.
{"formula": "(CH6N3)(BF4)", "space_group": "R3m", "property": "refractive index and optical absorption", "method": {"name": "r²SCAN+rVV10 by independent particles, moved to HSE06's gap, without excitons, local fields, phonons or spin–orbit coupling", "program": "dft", "known_error": "In our tests on three crystals of molecules or rare-gas atoms the refractive index was 6 to 9% too high, partly because their relaxed cells are denser than the measured ones."}, "notes": ["Local fields, which are strong in a molecule or a molecular ion, would lower the index most along its bonds, and can halve the birefringence.", "The onsets rest on HSE06's gap, which is too narrow in such crystals, and leave out excitons, which lower a real edge and so take back much of that error, or reverse it. In our two tests, that gap lay 0.3 and 0.4 eV above the measured edge of absorption.", "Coordinates of k are in the reciprocal axes of the conventional cell.", "The remaining notes are on the crystal's structure and ground state.", "In a crystal of molecules, the gap in r²SCAN+rVV10 was typically 35 to 45% narrower than by G₀W₀ in our tests."], "values": {"refractive_index_at_long_wavelengths": 1.48, "electronic_permittivity": 2.18, "refractive_index_at_589_nm": 1.49, "refractive_index_at_589_nm_by_polarisation": {"across c": 1.53, "along c": 1.39}, "birefringence_at_long_wavelengths": 0.138, "birefringence_at_589_nm": 0.145, "abbe_number": 67, "onset_of_direct_absorption_at_1_per_μm_eV": 7.4, "onset_above_band_gap_eV": 0.05, "onset_of_direct_absorption_at_10_per_μm_eV": 7.41, "direct_absorption_at_589_nm_per_μm": 0, "efficiency_of_an_ideal_solar_cell_0.5_μm_thick_by_direct_absorption_percent": 0.0}, "measured": ["Measured: size of the birefringence 0.113 (at 1014 nm, optically negative, refractive indices measured on a crystal wedge)."], "structure": {"cell": {"a": 7.356, "c": 8.255}, "sites": [["C", "3a", 0, 0, 0], ["H", "18c", 0.0275, 0.2903, 1.0033], ["B", "3a", 0, 0, 0.5863], ["N", "9b", 0.1044, 0.8956, 0.9992], ["F", "3a", 0, 0, 0.4185], ["F", "9b", 0.2297, 0.7703, 0.3123]], "relaxed_in": "r²SCAN+rVV10", "starting_structure": "a measured one from the Crystallography Open Database"}, "ground_state": {"method": "r²SCAN+rVV10", "program": "dft", "energy_above_hull_meV_per_atom": 8, "magnetic_order": "none"}, "notes_on_the_results": {"notes": ["Every transition is moved up by 1.12 eV, which makes the least direct gap 7.40 eV, as in HSE06. The band gap in HSE06 is 7.35 eV, and without phonons nothing is absorbed between the two.", "The transition across r²SCAN+rVV10's least direct gap, at the zone-boundary point k = (0, 1, 0.5), is allowed: its Kane energy 2|p|²/m is 4.23 eV, as a mean over polarisations (6.3 across c and 0.00 along c). That is summed over the 2 transitions within about 0.03 eV of the lowest.", "Some polarisation reaches 1 per μm at 7.40 eV, and at 7.70 eV all of them do, a spread of 0.31 eV. By axis, it is first reached at 7.40 eV across c and 7.70 eV along c.", "Up to 14 eV, the mean ε₂, smoothed by 0.1 eV, has peaks of 3.8 at 7.9 eV, 0.33 at 8.7 eV, 0.67 at 11.0 eV and 1.7 at 13.2 eV.", "The remaining notes are on the crystal's structure and ground state.", "Its volume ends 12% smaller and its cell's c ends 9% shorter than in the measured structure from which it began. The calculation leaves out thermal and zero-point expansion."]}, "run_times": {"this_property": ["HSE06 single point with band energies (15 atoms, 54 k-points, bands at 2 k-points): 18 s on 16 vCPUs (AMD EPYC).", "r²SCAN+rVV10 single point with independent-particle optics (15 atoms, 128 k-points, 64 bands, k·p interpolation between the k-points): 22 s on 4 vCPUs (AMD EPYC).", "r²SCAN+rVV10 single point with independent-particle optics (15 atoms, 128 k-points, 1 k-point for the optics, 26 empty bands): 14 s on 4 vCPUs (AMD EPYC).", "Together these used 7.2 vCPU-minutes."]}}